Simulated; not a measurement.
{"formula": "CdMn2TiO6", "space_group": "R3", "property": "relaxed structure and formation energy", "method": {"name": "r²SCAN+U (U = 1.7 eV on Mn and 1.4 eV on Ti)", "program": "dft", "known_error": "On oxides and halides with a U in our tests, it missed measured formation enthalpies by 0.03 eV per atom and volumes by 1% on average. Its competing phases and elements may have used any of our builds. Put on one zero, their energies agreed within 0.13 meV per atom in nine of ten, but about one magnetic run in fifty ended in another state."}, "notes": ["A learned potential took the relaxation's first steps, and DFT finished it. No distortion of lower symmetry was looked for, except any that an order of spins or orbitals brings, so the crystal may be unstable against one.", "The hull is built from a list of measured and predicted phases of these elements, in the same method. Most of those were relaxed by a learned potential and then loosely by DFT, which in a few left the potential's cell as it was.", "The energies of the metals with a U, and of O₂, F₂ and Cl₂, each have a shift that is fitted to measured formation enthalpies.", "A label such as Mn1 counts that element's sites, in the structure's order.", "The formation energy is relative to hcp Cd, Mn's fitted energy, Ti's fitted energy and O₂'s fitted energy.", "Our list of phases has no other structure of this formula, so none was compared.", "In our tests on oxides, the gap in r²SCAN with a U missed measured ones by 0.5 eV on average, and was about as often too wide as too narrow.", "r²SCAN+U can choose the wrong magnetic order, or give one to a crystal that really has none."], "values": {"formation_energy_eV_per_atom": -2.259, "energy_above_hull_meV_per_atom": 28, "band_gap_eV": 1.06, "gap_is_direct": false, "least_direct_gap_eV": 1.23, "density_g_per_cm3": 5.52, "volume_Å3_per_atom": 11.01, "magnetic_order": "ferromagnetic", "kind_of_order_is_decided_in_this_method": true, "net_moment_μB_per_formula_unit": 8.0, "dimensions_of_bonding": 3, "is_polar": true, "nearest_neighbours_Å": {"Mn–O": 1.9, "Ti–O": 1.92, "Cd–O": 2.19}, "neighbours": {"Cd": "6 O (3 at 2.19 and 3 at 2.46 Å) [CdO₆ octahedron, uneven bonds, angles 68 to 109°]", "Mn1": "6 O (3 at 1.90 and 3 at 1.97 Å) [MnO₆ octahedron, angles 81 to 97°]", "Mn2": "6 O (3 at 2.10 and 3 at 2.23 Å) [MnO₆ octahedron, angles 73 to 99°]", "Ti": "6 O (3 at 1.92 and 3 at 2.04 Å) [TiO₆ octahedron, angles 79 to 103°]", "O1": "1 Ti at 1.92 Å, 2 Mn at 1.97 and 2.10 Å and 1 Cd at 2.46 Å", "O2": "2 Mn at 1.90 and 2.23 Å, 1 Ti at 2.04 Å and 1 Cd at 2.19 Å"}, "shortest_distances_of_other_pairs_Å": {"Mn–Ti": 2.97, "Cd–Mn": 3.06, "Cd–Ti": 3.64, "Mn–Mn": 3.69}, "lowest_mixture_of_other_formulas": [{"formula": "Mn2O3", "space_group": "Pbca", "share_of_atoms": 0.5, "formation_energy_eV_per_atom": -2.018, "structure_is_from": "the Materials Project"}, {"formula": "CdTiO3", "space_group": "R-3", "share_of_atoms": 0.5, "formation_energy_eV_per_atom": -2.558, "structure_is_from": "the Materials Project"}], "energy_above_that_mixture_meV_per_atom": 28}, "structure": {"cell": {"a": 5.144, "c": 14.407}, "sites": [["Cd", "3a", 0, 0, 0], ["Mn", "3a", 0, 0, 0.2126], ["Mn", "3a", 0, 0, 0.7272], ["Ti", "3a", 0, 0, 0.5211], ["O", "9b", 0.0138, 0.6998, 0.1309], ["O", "9b", 0.072, 0.3439, 0.2814]], "relaxed_in": "r²SCAN+U (U = 1.7 eV on Mn and 1.4 eV on Ti)", "before_relaxation": {"source": "a calculated one from the Alexandria database", "space_group": "R3", "cell": {"a": 5.214, "c": 14.59}, "sites": [["Cd", "3a", 0, 0, 0], ["Mn", "3a", 0, 0, 0.2137], ["Mn", "3a", 0, 0, 0.7268], ["Ti", "3a", 0, 0, 0.521], ["O", "9b", 0.0151, 0.6979, 0.1318], ["O", "9b", 0.0744, 0.3477, 0.2827]]}}, "notes_on_the_results": {"notes": ["Through its 6 O, Cd shares a face with 1 Mn, edges with 3 Mn, and corners with 3 Mn and 6 Ti. Through its 6 O, Mn1 shares a face with 1 Cd, edges with 3 Ti, and corners with 3 Cd and 6 Mn (Mn–O–Mn 130 to 147°). Through its 6 O, Mn2 shares a face with 1 Ti, edges with 3 Cd, and corners with 6 Mn (Mn–O–Mn 130 to 147°) and 3 Ti. Through its 6 O, Ti shares a face with 1 Mn, edges with 3 Mn, and corners with 6 Cd and 3 Mn.", "The gap depends on the magnetic order: on the k-points of the final runs in r²SCAN+U, an order with opposed spins at +2.7 meV per Mn has a gap about 0.4 eV wider than the given order's.", "Occupations of the d shells' natural orbitals, out of 1 for each spin, with U = 1.7 eV on Mn and 1.4 eV on Ti: Mn1, majority 0.99 × 3, 0.56 × 2 and minority 0.28 × 2, 0.11 × 2, 0.10; Mn2, majority 0.99 × 3, 0.95 × 2 and minority 0.10 × 2, 0.04, 0.03 × 2; Ti, majority 0.30 × 2, 0.19 × 2, 0.16 and minority 0.29 × 2, 0.15 × 3.", "The band gap is indirect, from the zone-boundary point k = (0.5, 0, 0.5) to the zone-boundary point k = (0, 0.5, 1). Both edges of the gap belong to the majority spin. The least direct gap within one spin lies at a point near k = (0.39, 0.16, 0.26). Here k is in the reciprocal axes of the conventional cell."]}, "run_times": {"relaxation_and_ground_state": ["The learned potential PET-OMat, first guess at the structure, which DFT may not use (10 atoms): 12 s on 4 vCPUs (AMD EPYC).", "r²SCAN+U single point, 8 runs (spin-polarised): from 12 s (10 atoms, 98 k-points, light settings) to 42 s (10 atoms, 7×7×7 k-mesh) on 4 vCPUs (Intel Xeon), summing to 3.3 min.", "r²SCAN+U single point, 7 runs (spin-polarised): from 20 s (20 atoms, 54 k-points, light settings) to 56 s (20 atoms, 256 k-points) on 16 vCPUs (Intel Xeon), summing to 3.1 min.", "r²SCAN+U relaxation, 5 runs (spin-polarised): from 20 s (10 atoms, 98 k-points, 7 steps) to 42 s (20 atoms, 48 k-points, 6 steps) on 16 vCPUs (Intel Xeon), summing to 2.2 min.", "r²SCAN+U single point with band energies, 2 runs (10 atoms, 8×8×8 k-mesh, spin-polarised): 24 s (bands at 91 k-points) and 27 s (bands at 30 k-points) on 16 vCPUs (Intel Xeon).", "Together these used 1.9 vCPU-hours."]}}